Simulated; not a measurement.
{"formula": "Hf3PdN", "space_group": "Cmcm", "property": "relaxed structure and formation energy", "method": {"name": "r²SCAN", "program": "dft", "known_error": "On compounds other than oxides and halides in our tests, it missed measured formation enthalpies by 0.06 eV per atom and volumes by 1.6% on average. Its competing phases and elements may have used any of our builds. Put on one zero, their energies agreed within 0.13 meV per atom in nine of ten, but about one magnetic run in fifty ended in another state."}, "notes": ["A learned potential took the relaxation's first steps, and DFT finished it. No distortion of lower symmetry was looked for, except any that an order of spins or orbitals brings, so the crystal may be unstable against one.", "The values with spin–orbit coupling rest on a further run, with no atom moved. All the others leave it out.", "The hull is built from a list of measured and predicted phases of these elements, in the same method. Most of those were relaxed by a learned potential and then loosely by DFT, which in a few left the potential's cell as it was.", "In our tests the cohesive energies of 22 transition metals missed by 0.4 eV per atom on average, and a compound carries its elements' errors in proportion.", "The states at the Fermi level are averaged over about 0.1 eV.", "A label such as Hf1 counts that element's sites, in the structure's order.", "The formation energy is relative to hcp Hf, fcc Pd (ferromagnetic in r²SCAN, unlike the real metal; the moments lower that metal by about 10 meV per Pd atom) and N₂ molecules.", "Our list of phases has no other structure of this formula, so none was compared."], "structure": {"cell": {"a": 3.289, "b": 11.321, "c": 8.827}, "sites": [["Hf", "4c", 0, 0.053, 0.25], ["Hf", "8f", 0, 0.3713, 0.0551], ["Pd", "4c", 0, 0.7501, 0.25], ["N", "4a", 0, 0, 0]], "relaxed_in": "r²SCAN", "before_relaxation": {"source": "a calculated one, made by putting other elements into a structure from the Materials Project or the Crystallography Open Database and relaxing it with the learned potential PET-OMat", "space_group": "Cmcm", "cell": {"a": 3.292, "b": 11.432, "c": 8.832}, "sites": [["Hf", "4c", 0, 0.0533, 0.25], ["Hf", "8f", 0, 0.3728, 0.055], ["Pd", "4c", 0, 0.7508, 0.25], ["N", "4a", 0, 0, 0]]}}, "values": {"formation_energy_eV_per_atom": -1.148, "energy_above_hull_meV_per_atom": 0, "cohesive_energy_eV_per_atom": 6.74, "band_gap_eV": 0.0, "states_at_fermi_level_per_eV_per_atom": 0.43, "unenhanced_sommerfeld_coefficient_mJ_per_K2_per_mol_of_atoms": 1.02, "density_g_per_cm3": 13.25, "volume_Å3_per_atom": 16.44, "magnetic_order": "none", "formation_energy_with_spin_orbit_eV_per_atom": -1.149, "band_gap_with_spin_orbit_eV": 0.0, "states_at_fermi_level_with_spin_orbit_per_eV_per_atom": 0.44, "dimensions_of_bonding": 3, "is_polar": false, "nearest_neighbours_Å": {"Hf–N": 2.25, "Hf–Pd": 2.75}, "neighbours": {"Hf1": "2 N at 2.29 Å (150° apart), 3 Pd (2 at 2.77 and 1 at 3.43 Å) and 10 Hf (4 at 3.15, 4 at 3.27 and 2 at 3.29 Å)", "Hf2": "2 N at 2.25 Å (94° apart), 3 Pd (2 at 2.75 and 1 at 3.02 Å) and 10 Hf at 3.07 to 3.44 Å", "Pd": "9 Hf (8 at 2.75 to 3.02 and 1 at 3.43 Å) and 2 Pd at 3.29 Å", "N": "6 Hf (4 at 2.25 and 2 at 2.29 Å) [NHf₆ octahedron, angles 86 to 94°]"}, "lowest_mixture_of_other_formulas": [{"formula": "Hf4Pd2N", "space_group": "Fd-3m", "share_of_atoms": 0.7, "formation_energy_eV_per_atom": -1.032, "structure_is_by_analogy": true}, {"formula": "Hf3N2", "space_group": "R-3m", "share_of_atoms": 0.167, "formation_energy_eV_per_atom": -1.608, "structure_is_from": "the Materials Project"}, {"formula": "Hf3N", "space_group": "P6_322", "share_of_atoms": 0.133, "formation_energy_eV_per_atom": -1.051, "structure_is_from": "Alexandria"}], "energy_above_that_mixture_meV_per_atom": -18}, "notes_on_the_results": {"notes": ["The relaxed crystal is itself among the listed phases, one from Alexandria.", "No lower state came from starting with parallel spins."]}, "run_times": {"relaxation_and_ground_state": ["r²SCAN single point, 5 runs (10 atoms): from 13 s (192 k-points, light settings) to 33 s (600 k-points) on 4 vCPUs (AMD EPYC), summing to 2.0 min.", "r²SCAN relaxation, 2 runs (10 atoms): 17 s (288 k-points, 6 steps) and 17 s (600 k-points, 3 steps) on 16 vCPUs (AMD EPYC).", "r²SCAN single point with band energies (10 atoms, 288 k-points, bands at 238 k-points): 13 s on 16 vCPUs (AMD EPYC).", "r²SCAN single point with density of states (10 atoms, 108 k-points, 864-point k-mesh for the density of states): 12 s on 16 vCPUs (AMD EPYC).", "r²SCAN+SOC single point with density of states (10 atoms, 108 k-points, 864-point k-mesh for the density of states): 30 s on 16 vCPUs (AMD EPYC).", "Together these used 32 vCPU-minutes."]}}